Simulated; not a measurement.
{"formula": "SrPtAsO6", "space_group": "P312", "property": "magnetic ordering temperature, exchange couplings and magnons", "method": {"name": "r²SCAN linear response, with a classical Monte Carlo", "program": "The DFT code and UppASD 6.0.2"}, "notes": ["These values belong to the calculated collinear order, which may well not be the real one, and another order would have others.", "The spins are turned slightly, with all the electrons free to relax, and the energy is mapped on E = −Σ J e·e over pairs of unit vectors, so a positive J favours parallel spins.", "The Curie–Weiss temperature is much rougher than an ordering temperature, and can have the wrong sign where couplings compete.", "A coupling's neighbours are the number of such pairs that an atom of its first site has, on average.", "The values leave out spin–orbit coupling.", "The remaining notes are on the crystal's structure and ground state.", "Without a U, r²SCAN can turn an insulating oxide or halide with moments into a metal.", "r²SCAN can give a metal moments that are too large, or that the real one lacks, and can choose the wrong order."], "caution": "Some of these results are doubtful; see the notes after them.", "structure": {"cell": {"a": 5.062, "c": 5.417}, "sites": [["Sr", "1a", 0, 0, 0], ["Pt", "1d", "1/3", "2/3", 0.5], ["As", "1f", "2/3", "1/3", 0.5], ["O", "6l", 0.3835, 0.0199, 0.3067]], "relaxed_in": "r²SCAN", "starting_structure": "a calculated one from the Alexandria database"}, "values": {"curie_temperature_K": 87, "mean_field_temperature_K": 174, "curie_weiss_temperature_K": 174, "model_keeps_the_order": true, "magnon_bandwidth_meV": 147, "spin_wave_stiffness_meV_Å2": 147, "exchange_stiffness_pJ_per_m": 0.49, "mean_spins_with_what_they_induce_μB": {"Pt": 1.0}, "chief_couplings": [{"pair": "Pt–Pt", "distance_Å": 5.06, "neighbours": 6, "J_meV": 7.91}, {"pair": "Pt–Pt", "distance_Å": 5.42, "neighbours": 2, "J_meV": -0.71}, {"pair": "Pt–Pt", "distance_Å": 7.41, "neighbours": 6, "J_meV": 0.32}, {"pair": "Pt–Pt", "distance_Å": 7.41, "neighbours": 6, "J_meV": -0.09}, {"pair": "Pt–Pt", "distance_Å": 8.77, "neighbours": 6, "J_meV": -0.37}]}, "ground_state": {"method": "r²SCAN", "program": "dft", "energy_above_hull_meV_per_atom": 61, "magnetic_order": "ferromagnetic", "kind_of_order_is_decided_in_this_method": false}, "notes_on_the_results": {"notes": ["An oxide or a halide without a gap is often a false metal, whose couplings can be far from the real crystal's.", "In this calculation it is a metal. The moment on O (0.11 μB) counts as induced, and not as a spin. Induced moments are by Hirshfeld's partitioning.", "All of one atom's couplings add up to: Pt +45.0 meV. The model fades them out between 12 and 24 Å, and each sum is of the faded ones, though the chief couplings are given whole.", "In the model this order is stable against every small turn, so no spiral, canting or other order lies lower.", "In one direction its order has next to no stiffness, since its layers or chains are hardly coupled or since couplings cancel, and a lone layer or chain of such spins never quite orders. So the Monte Carlo's figure is only an estimate: the temperature at which the order spreads across the finite sample that was simulated, or across one of its layers. Whether and where the real crystal orders would depend on its anisotropy and on quantum fluctuations, which are left out.", "The magnons are from linear spin-wave theory without anisotropy. Their stiffness is the geometric mean of three principal values that run from 11 to 530 meV Å². The higher magnons would be broadened by the electrons' spin flips. The model holds these small moments at a fixed size, so its magnons may be far off.", "The response is on a k-mesh of 900 points, with a smearing of 0.1 eV.", "Moments this small change their size as they turn, which the model leaves out, so the temperatures may be wrong by a factor of two or more.", "A metal's distant couplings converge slowly. In our test on 142 metals of up to 16 atoms, by the force theorem, a k-mesh 1.5 times as fine, with the couplings faded out by 36 Å, changed the mean-field temperature by a median 1%. It changed those stiffnesses and magnon speeds that we would give as values by a median 3%, and one in ten by over 14%, and it reversed the order's stability against small turns in 9 of the metals.", "The remaining notes are on the crystal's structure and ground state.", "The magnetic order is undecided, since the lowest states are too close to rank with confidence.", "The Pt ions lie on a symmetry axis and, by a rough count from the net moment, may have their d level partly filled. Uniform strains that split it led to no clearly lower state, but no run started from a Jahn–Teller distortion that alternates from ion to ion. So r²SCAN could have missed a gap that needs such a distortion, or an order of the orbitals or charges."]}, "run_times": {"this_property": ["r²SCAN single point (9 atoms, 150 k-points, spin-polarised, light settings): 13 s on 4 vCPUs (AMD EPYC).", "r²SCAN single point with exchange couplings (9 atoms, 900 k-points, spin-polarised): 9.7 min on 4 vCPUs (Intel Xeon).", "UppASD, classical Heisenberg Monte Carlo temperature scan with the model's ground state and spin waves (1 spin and 250 couplings per cell, supercells of some thousands of spins): 3.2 min on 2 vCPUs (AMD EPYC).", "Together these used 46 vCPU-minutes."]}}